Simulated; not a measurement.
{"formula": "Ga4AlSb5", "space_group": "R3m", "property": "point defect", "of": {"defect": "Al on Ga's site", "site": ["Ga", "3a", 0, 0, 0.2004]}, "method": {"name": "r²SCAN+rVV10 supercell at one k-point, searched from several starting structures in PBEsol, corrected for its size, and set against HSE06's band edges", "program": "VASP 6.6.1, with our DFT code for the band edges and the permittivity, and pydefect 0.10.1 for the correction", "known_error": "This sort of defect wasn't checked systematically, but donors' levels deeper than 0.1 eV were 0.4 eV from measured ones on average, and anion vacancies' 0.6 eV; formation energies were 0.5 eV off for Schottky and Frenkel pairs, nearly all in halides, and a like calculation of neutral oxygen vacancies was 0.8 eV off."}, "notes": ["Charges from +2 to −2 were calculated, in a supercell of 70 atoms whose images lie 11.4 Å apart. There, at one mean-value k-point, away from Γ, VASP relaxed 17 defect structures with PBEsol, and then, with r²SCAN+rVV10, the best at each charge that the defect held. A relaxation stops, often at its first step in the second functional, once it is predicted to gain under 4 meV more in the first or 8 meV in the second, and that gain is counted. One that runs out of steps may have up to 50 meV left. The size correction (after Kumagai and Oba) uses a static permittivity of 15.0 to 15.2 by axis. Of three sites it is on the one that is lowest at a charge of 0, by 0.01 and 0.01 eV in PBEsol. Its other charges were started only there, and on another site its levels may differ. Of the four sites that Ga has, only three were calculated.", "An electron that might trap itself beside it wasn't sought. Only the nearest neighbours are listed, so longer bonds may be left out.", "The remaining notes are on the crystal's structure and ground state.", "Without spin–orbit coupling, a narrow gap in r²SCAN+rVV10 of a compound of Sb, Te, Hg or Tl can be too wide as well as too narrow.", "With spin–orbit coupling a gap in r²SCAN+rVV10 is usually too narrow, so it needn't be nearer the real one than the gap without."], "values": {"host_band_gap_eV": 0.96, "stable_charges": [0], "transition_levels": [], "formation_energy_with_fermi_level_at_valence_band_top_eV": {"0": 0.03}, "formation_energy_with_fermi_level_in_mid_gap_eV": 0.03, "growth_for_these_energies": {"favours_the_defect": "most", "chemical_potentials_from_elements_at_0_K_eV": {"Al": -0.47, "Ga": -0.41}, "in_equilibrium_with": ["solid AlSb from the Materials Project", "solid GaSb from the Materials Project"]}}, "structure": {"cell": {"a": 4.325, "c": 52.961}, "sites": [["Ga", "3a", 0, 0, 0], ["Ga", "3a", 0, 0, 0.2004], ["Ga", "3a", 0, 0, 0.3998], ["Ga", "3a", 0, 0, 0.6002], ["Al", "3a", 0, 0, 0.8], ["Sb", "3a", 0, 0, 0.0499], ["Sb", "3a", 0, 0, 0.2503], ["Sb", "3a", 0, 0, 0.4498], ["Sb", "3a", 0, 0, 0.6501], ["Sb", "3a", 0, 0, 0.8504]], "relaxed_in": "r²SCAN+rVV10", "starting_structure": "a guess, made by putting other elements into another crystal's structure, and relaxing or resizing it with learned potentials"}, "ground_state": {"method": "r²SCAN+rVV10", "program": "our DFT code", "energy_above_hull_meV_per_atom": 1, "magnetic_order": "none"}, "notes_on_the_results": {"notes": ["Aligned by the mean electrostatic potential, HSE06's valence-band top lies 0.15 eV below r²SCAN+rVV10's, and its conduction-band bottom 0.21 eV above r²SCAN+rVV10's, whose gap is 0.60 eV with the supercell's settings. These values leave out spin–orbit coupling, which narrows the ground state's gap by 0.21 eV. Unless it is said below, a deep level stays put while those edges move, so its depth changes by that edge's shift.", "The defect is neutral at every Fermi level, with no level in the gap.", "At a charge of 0, it has 4 Sb at 2.66 Å, where Ga had 4 Sb at 2.65 Å."]}, "run_times": {"this_property": ["Our DFT code, r²SCAN single point, 2 runs (10 atoms): 9 s (49 k-points) and 15 s (169 k-points) on 4 vCPUs (AMD EPYC).", "Our DFT code, r²SCAN single point with band energies, 3 runs (10 atoms, 100 k-points): from 14 s (bands at 7 k-points) to 27 s (bands at 55 k-points) on 4 vCPUs (AMD EPYC), summing to 57 s.", "Our DFT code, HSE06 single point with band energies (10 atoms, 64 k-points, bands at 2 k-points): 2.0 min on 16 vCPUs (AMD EPYC).", "Our DFT code, r²SCAN DFPT Γ-point phonons, permittivity and Born charges with their ground state (10 atoms, 169 k-points, further k-points of its own for the field's response): 4.4 min on 16 vCPUs (AMD EPYC).", "pydefect, finite-size charge corrections, 12 runs: 2 to 3 s each on 4 vCPUs (AMD EPYC), summing to 28 s.", "Its runs, timed or not, include those on the perfect crystal, and any on an element, but not those behind its hull of competing phases."]}}